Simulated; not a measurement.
{"film": "Rh", "face": "Rh(211)", "precursor": "Rh(C2H4)2(acac)", "co_reactants": ["O3"], "abbreviations": {"Hacac": "acetylacetone (enol), C5H8O2", "acac": "acetylacetonate, C5H7O2"}, "about": "A calculated cycle of thermal atomic layer deposition (ALD), in growth on one face of the film itself, so it says nothing of nucleation on another material. Its values are calculated, and use a measurement only where they say so. The precursor and the process may never have been tried, and volatility wasn't calculated. * marks an adsorbed species, (g) a gas and (s) a solid. Formulas show which atoms are joined, and no multiple bonds.", "caveat": "In rev-vdW-DF2's tests of this slab with Cl, CO and an adatom, a finer k-mesh than the energies' moved an energy of adsorption by up to 0.02 eV (1.3%), a wider cell (where the site was the same) by 0.006 eV (0.4%), and more held layers by 0.03 eV (1.7%), where the percentages are of those energies' mean size. The clean slab has no moment in rev-vdW-DF2, but r²SCAN+rVV10 has a magnetic state that is 2 meV an atom lower, which isn't used.", "series": ["Thermal ALD on Rh(211) with O3, in which the metal's precursor changes", "Thermal ALD on Rh(211) from Rh(C2H4)2(acac), in which the co-reactant changes", "Thermal ALD from Rh(C2H4)2(acac) and O3, in which the film or its face changes"], "conditions": "Rh(C2H4)2(acac) at 10 Pa for 2 s, then O3 at 100 Pa for 10 s, each followed by 5 s in vacuum.", "method": {"slab": "The slab was cut from the crystal at rev-vdW-DF2's lattice (a = 3.811 Å), and is 8.4 Å thick, with its lowest 50% of atoms held. It has (111) terraces three atoms wide, between (100) steps.", "dft": "Plane-wave PAW DFT in our DFT code. Each adsorbed fragment and each step was calculated alone on a slab about 11 to 14 Å wide. Learned potentials proposed poses and paths, and rev-vdW-DF2 gave the structures and the adsorbates' harmonic vibrations. r²SCAN+rVV10, optB88-vdW and RPBE are single points on those. optB88-vdW is close kin to rev-vdW-DF2, so their agreement shows little. RPBE has no dispersion, and can leave a molecule unbound on those structures, which acts as a false barrier to its landing, so its kinetics means little for bulky precursors.", "network": "The steps were listed by rule: the loss of each ligand, the scissions of small fragments, chosen transfers of H and of ligands, and the ways to volatile products. A step outside that list may be faster. A metal complex or silane that any of our cycles doses is taken only in the pose in which it lands, even where a step makes it on the face. Some have a form that is lower by 0.2 to about 2 eV, so such a step can be far too slow. A larger ligand breaks down only by the one or two routes that a rough search with the learned potential PET-MAD found easiest, and takes H in one order. That choice matters: for one Ru precursor, adding other cycles' carbon fragments cut the growth 7 to 600 times, and the precursor's own deposition thousands of times.", "rates": "Harmonic transition-state theory, on the adsorbates' own modes less a saddle's lowest, with those under 50 cm⁻¹ raised to that, and ideal gases with their full entropy. There's no tunnelling, and equivalent paths count once. Diffusion and a molecule's landing in its adsorbed state are assumed to have no barrier. An atom joins or leaves a solid, with no barrier, as a bare adatom. On a flat face a lone one usually lies well above the solid, so the last ligand may leave more easily at a real step or island. A metal atom can also do so with one of the face's O, as at a kink, and in a further run with one halogen. Either can give etching, which may or may not be real. Where DFT's layers of a compound film's own elements, or of Al or Zn, gather into islands, atoms also pass straight between those and the solids, which can speed etching as well as growth, though a step's values are a lone adatom's. Other atoms first have to leave theirs.", "simulation": "Our own mean-field rate equations, with 15 sites a nm² and nothing fitted to measurements, ran from the clean face for up to 100 cycles. Residues can go on building up for thousands, so even a growth that isn't marked as still changing may later fall, or stop. By-products never return, one with a metal, Si or B but no C or H leaves no faster than its vapour pressure in that functional allows (where it isn't also a reactant, and the calculated solids and 100 Pa of O2 can make it up; RPBE's is often many powers of ten above the others', and can give false etching), and the face keeps its structure. In a cycle, residues stay on top and block the face, and a solid that their chemical potentials favour is only noted. The precursor was also run by itself, on the steps that all its cycles on this face share, and once more with its metal's carbides, nitrides, oxides and phosphides free to grow and one atomic layer of the film within reach. Any carbon of its own can also become graphite, with no barrier, in a third such run, and in no other. In those three its own O, and its N except on a nitride, are crowded as its other fragments are. No other solid has a surface of its own, so the model can miss the growth of an oxide that ends a real window. The cycles ended sooner only where they repeated exactly, or were very slow to integrate. Any others are marked as still changing if their deposit varied by over 5% plus 0.005 atoms a nm² in the last 30, unless they swing. A swing's mean can depend on the time steps. Bare foreign adatoms that are under 1e-20 a site name no solid, unless the face also holds islands of them, or bare carbon chains.", "crowding": "A fragment's binding weakens as in DFT's layers of it, or of one with the same two or more atoms other than H, and steeply beyond the densest, which a small cell can make too sharp for a large ligand. Any other, and NH3, is raised by the layer's spreading pressure times its van der Waals footprint, and if it's volatile by at most its binding. Any attraction in DFT's layers is left out, unless single atoms gather into islands. A gas with a calculated vapour pressure counts as volatile above 1e-4 Pa, a sharp switch that can itself start or stop the growth. Only this cycle's own layers lend their curves, so another cycle on this face may crowd the same fragment differently. A molecule that may lie on top of the layer takes almost no room, so one that evaporates slowly can pile up past a layer. A metal complex's saddle is raised as its reactants are, and any other by the mean of its two sides. There are no hydrogen bonds between unlike species, so NH3 and H2O are hindered too much. In 5678 of our rev-vdW-DF2 calculations of a fragment or a saddle in a layer of another, made after this rule was chosen, the mean rise was 0.52 eV, and 0.80 eV by this rule, whose mean error was 0.50 eV (77% of the rises' mean size). 40% of those layers were of O, CO, Cl or F, and 75% on pure metals. A full layer can jam, since a step's products need their whole size in it, which can give a false lack of growth. Growth can be very sensitive to those sizes: making one residue 7% smaller cut one cycle's a hundredfold, and giving fragments that differ only in H their own sizes, in place of one, moved some onsets by over 200 K, in several functionals alike. The model also assumes that H crowds only H, that bare metal atoms crowd only each other, that a co-reactant's own O, N, halogen, Si, B, Al or Zn species crowd only each other (but for O beside a halide or oxide precursor), and that all the rest crowd each other. In DFT's layers those groups do crowd each other. The assumption stands in for a real layer's defects and for reactions on top of it, so the groups' amounts can add up to more than a real face holds. One further run has a single group. Where a layer was calculated in two cells, and its lone fragment binds more strongly in the wider one than in the narrower, that gain is left out, as is any smaller repulsion."}, "checks_against_measurements": ["This model missed our pass mark against published processes (70% of each outcome right, and temperatures within 50 K, better than guessing their median and 75% in order). So did an earlier version, whose cases guided its changes. It ran at its own doses, on flat faces, and is fitted to no case, but wasn't built blind to any. Growth counted, self-limited or not, at any temperature that the paper tried, unless one foreign solid stayed favoured. The figures are rev-vdW-DF2's. Its new cases are too few for a pass. Of 6 processes that grew the metal, it grew it in 3, but all of those are just old cases with one more dose. In 6 that grew an oxide or a nitride, it grew no metal, but nothing else either. For 7 precursors, its temperatures of decomposition were a mean 219 K from the published ones (42% of the absolute temperature; +162 K with its sign), or 120 K (23%; +40 K) if their carbon can become graphite, against 85 K for guessing their median. Many of the published ones are only upper bounds, and one is disputed. On the old cases, which are no test of the changes, it grew the metal in 19 of the 24 that did (RPBE in 4, and rev-vdW-DF2 in 2 if every adsorbate crowds every other), and wrongly in 3 of the 11 that didn't. It was off by 78 K (16%; +58 K) in 18 lowest reported temperatures of growth, against 47 K for guessing, and by 267 K (50%; +255 K) in 8 of decomposition, or 126 K (24%; +37 K) with graphite, against 86 K. Temperatures outside 50 to 650 °C count as those ends, and without graphite 9 of the 15 precursors didn't decompose below 650 °C. Most of the processes that grew the metal burn the ligands of Ru, Rh or Ir, and none confirms the model's growth from a chloride, or of a silicide or an aluminide.", "Against the tabulated enthalpies of 26 whole reactions of 12 precursors (halides, carbonyls and RuO₄), for each molecule of precursor, the mean absolute error was 1.57 eV (47% of the mean size) in rev-vdW-DF2, 1.59 (47%) in r²SCAN+rVV10, 1.94 (57%) in optB88-vdW and 1.76 (52%) in RPBE. Every one was too far uphill in every method, so the methods' spread doesn't show this error. VASP repeated three of them in all but RPBE, and was a further 0.05 to 0.36 eV uphill (2% to 13% of the error). In rev-vdW-DF2, 93 differences between them of over 0.3 eV (5.1 on average) were 15% off, and 95% had the right sign. So rev-vdW-DF2 missed our pass mark (0.5 eV and 15%). For 3 that burn two precursors' ligands, the mean absolute error was 5.53 eV (8.9% of the mean size) in rev-vdW-DF2, 4.46 (7.1%) in r²SCAN+rVV10, 5.67 (9.1%) in optB88-vdW and 4.88 (7.8%) in RPBE. So rev-vdW-DF2 missed our pass mark (the same).", "Against 15 barriers of small molecules on Ru, Rh, Ir and NiAl, derived from measurements (three are those of functionals that match molecular beams, one of them RPBE), the mean absolute error was 0.41 eV (46% of the mean size) in rev-vdW-DF2, 0.50 (55%) in r²SCAN+rVV10, 0.35 (39%) in optB88-vdW and 0.16 (18%) in RPBE. On average rev-vdW-DF2 put the 7 from the gas 0.56 eV (77%) too low, the 5 splittings on the surface 0.29 eV (31%) too low and the 3 recombinations 0.28 eV (22%) too high. In rev-vdW-DF2, 29 differences between them of over 0.2 eV (0.87 on average) were 58% off, and 86% had the right sign. So rev-vdW-DF2 missed our pass mark (0.2 eV and 25%, with differences under 50% off and 85% right in sign). RPBE met it. Trends between faces are barely tested. No measured case had a halogen, a precursor or a large ligand, or was on Mo or a silicide.", "Against 9 binding energies of H, O and small molecules on Ru, Rh and Ir, derived from measurements, the mean absolute error was 0.33 eV (29% of the mean size) in rev-vdW-DF2, 0.49 (43%) in r²SCAN+rVV10, 0.33 (29%) in optB88-vdW and 0.29 (25%) in RPBE. In rev-vdW-DF2, all of them were too strong. RPBE's error is mostly that of NH₃ and two alkanes, which it binds too weakly or not at all. In rev-vdW-DF2, 7 differences between them of over 0.2 eV (0.61 on average) were 25% off, and 100% had the right sign. So rev-vdW-DF2 missed our pass mark (0.2 eV and 25%, with differences under 50% off and 85% right in sign). Trends between faces are barely tested. No measured case had a halogen, a precursor or a large ligand, or was on Mo or a compound."], "this_network": {"fragments": 72, "steps": {"with a saddle": 131, "with no saddle on their lowest proposed path": 2, "with an estimated top": 2}, "layers": 12}, "how_steps_are_given": "Each functional's list is the reaction energy and the barrier (electronic, in eV), and log10 of the rate constant per second at 200, 300 and 400 °C. All are for the bare face, and count from reactants that lie apart, so crowding changes them. A rate is the constant times each reactant's coverage, and a landing's is for one site at its dose's pressure. The bonds and the prefactor are rev-vdW-DF2's, and the prefactor goes with the electronic barrier at 300 °C. The lists of fastest steps rank only scissions, chosen transfers and desorption, and not additions or most other reverse steps, which may be faster.", "cycle": {"simulation": "rev-vdW-DF2's at 250 °C", "outcome": "self-limited growth", "its last cycle's balance for each Rh atom, to two figures, without traces but with side reactions, which an endless supply of gas can make huge": "Rh(C2H4)2(acac)(g) + 13000 O3(g) → Rh(s) + 1.2 C2H4(g) + 3.4 CO2(g) + 3.1 CO(g) + 2.2 H2(g) + 20000 O2(g) + 2.8 H2O(g)", "route": "One closed route along that cycle's net flows, for one unit of Rh. Others run beside it, so its net reaction needn't be the balance.", "net": {"reaction": "Rh(C2H4)2(acac)(g) + 23/2 O3(g) → Rh(s) + 2 C2H4(g) + 5 CO2(g) + 23/2 O2(g) + 7/2 H2O(g)", "electronic energy, and free energy at 200, 300 and 400 °C with each gas at 1 bar, in eV": {"rev-vdW-DF2": [-38.45, -45.01, -46.39, -47.73], "r²SCAN+rVV10": [-43.61, -50.17, -51.55, -52.89], "optB88-vdW": [-38.96, -45.52, -46.9, -48.24], "RPBE": [-40.5, -47.06, -48.43, -49.78]}, "agreement": "The functionals agree on the sign at 300 °C, where they differ by up to 5.16 eV, or 11% of its mean size.", "by_other_methods": {"about": "Enthalpy at 298 K, partly from measurement. The gases and the solid's free atoms are in each method, in Gaussians, with rev-vdW-DF2's vibrations. The atoms condense by their elements' measured enthalpies of sublimation (CRC Handbook, 2000), and a compound forms from its elements in rev-vdW-DF2. It has no spin–orbit coupling, whose lowering of a heavy atom would put deposition further downhill. No rate or simulation uses it. Against the tabulated enthalpies of 12 reductions of gaseous halides and oxides by H₂, the mean absolute error was 0.46 eV (20% of the mean size) in ωB97M-V, 0.55 (23%) in ωB97M(2) and 0.35 (15%) in CCSD(T). So ωB97M-V missed our pass mark (0.5 eV and 15%). On the 26 reactions by which the slabs' methods were checked, the mean absolute error was 0.72 eV (21% of the mean size) in ωB97M-V, 0.85 (25%) in ωB97M(2) and 0.32 (9.4%) in CCSD(T). On the 3 that burn ligands, the mean absolute error was 1.68 eV (2.7% of the mean size) in ωB97M-V, 1.68 (2.7%) in ωB97M(2) and 0.32 (2.1%) in CCSD(T) (on the 1 that gave a value). No scored case had Rh or Ir.", "enthalpy_at_25_°C_eV": {"CCSD(T)": -43.3, "ωB97M-V": -46.93, "ωB97M(2)": -46.1}}}, "doses": [{"dose": "Rh(C2H4)2(acac)", "sum": "Rh(C2H4)2(acac)(g) + 11/2 O* → Rh(s) + 2 C2H4(g) + 2 CO2(g) + 7/2 H2O(g) + 3 C*", "steps": [{"step": "Rh(C2H4)2(acac)(g) → Rh(C2H4)2(acac)*", "rev-vdW-DF2": [-2.76, 0.0, 3.7, 3.7, 3.6], "r²SCAN+rVV10": [-3.37, 0.0, 3.7, 3.7, 3.6], "optB88-vdW": [-2.76, 0.0, 3.7, 3.7, 3.6], "RPBE": [-0.04, 0.0, -2.3, -2.4, -2.4]}, {"step": "Rh(C2H4)2(acac)* → Rh(C2H4)(acac)* + C2H4*", "note": "Its top is the highest of several saddles.", "rev-vdW-DF2": [-1.49, 10.5, 11.1, 11.5], "r²SCAN+rVV10": [-1.57, 0.37, 10.2, 10.8, 11.3], "optB88-vdW": [-1.4, 0.3, 10.8, 11.4, 11.7], "RPBE": [-1.4, 0.38, 10.0, 10.7, 11.1], "bonds_at_the_saddle": "Rh–C 3.06 Å", "log10_prefactor": 14.0}, {"step": "Rh(C2H4)(acac)* → Rh(C2H4)* + acac*", "rev-vdW-DF2": [-0.33, 0.31, 10.0, 10.5, 10.9], "r²SCAN+rVV10": [-0.29, 0.33, 9.8, 10.4, 10.8], "optB88-vdW": [0.32, 9.9, 10.5, 10.9], "RPBE": [-0.77, 0.16, 11.5, 11.8, 12.1], "bonds_at_the_saddle": "Rh–O 2.97 Å", "log10_prefactor": 13.3}, {"step": "acac* → CH3C(O)CHC(CH2)O* + H*", "rev-vdW-DF2": [-0.22, 0.56, 7.7, 8.5, 9.0], "r²SCAN+rVV10": [-0.31, 0.52, 8.1, 8.8, 9.3], "optB88-vdW": [-0.15, 0.68, 6.4, 7.4, 8.2], "RPBE": [0.04, 0.82, 4.9, 6.2, 7.1], "bonds_at_the_saddle": "C–H 1.45 Å", "log10_prefactor": 13.4}, {"step": "CH3C(O)CHC(CH2)O* → CH2C(O)CHC(CH2)O* + H*", "rev-vdW-DF2": [-0.23, 0.53, 8.3, 9.0, 9.6], "r²SCAN+rVV10": [-0.37, 0.48, 8.8, 9.4, 9.9], "optB88-vdW": [-0.19, 0.59, 7.7, 8.5, 9.2], "RPBE": [0.18, 0.84, 5.0, 6.4, 7.3], "bonds_at_the_saddle": "C–H 1.42 Å", "log10_prefactor": 13.7}, {"step": "CH2C(O)CHC(CH2)O* → CH2C(O)CHC(CH)O* + H*", "rev-vdW-DF2": [-0.08, 0.58, 8.1, 9.0, 9.6], "r²SCAN+rVV10": [-0.18, 0.55, 8.4, 9.3, 9.8], "optB88-vdW": [0.03, 0.69, 6.9, 8.0, 8.8], "RPBE": [0.11, 0.78, 6.0, 7.3, 8.1], "bonds_at_the_saddle": "C–H 1.61 Å", "log10_prefactor": 14.1}, {"step": "CH2C(O)CHC(CH)O* → CH2C(O)CHC(C)O* + H*", "rev-vdW-DF2": [-0.25, 0.59, 8.3, 9.2, 9.8], "r²SCAN+rVV10": [-0.29, 0.62, 8.0, 9.0, 9.6], "optB88-vdW": [-0.18, 0.69, 7.2, 8.3, 9.1], "RPBE": [-0.32, 0.57, 8.6, 9.4, 10.0], "bonds_at_the_saddle": "C–H 1.46 Å", "log10_prefactor": 14.4}, {"step": "CH2C(O)CHC(C)O* → CHC(O)CHC(C)O* + H*", "rev-vdW-DF2": [0.17, 0.86, 5.3, 6.6, 7.6], "r²SCAN+rVV10": [0.09, 0.85, 5.4, 6.7, 7.7], "optB88-vdW": [0.29, 0.99, 4.0, 5.6, 6.7], "RPBE": [0.39, 1.09, 2.9, 4.7, 6.0], "bonds_at_the_saddle": "C–H 1.61 Å", "log10_prefactor": 14.2}, {"step": "CHC(O)CHC(C)O* → CC(O)CHC(C)O* + H*", "rev-vdW-DF2": [-0.59, 0.54, 9.0, 9.8, 10.4], "r²SCAN+rVV10": [-0.66, 0.52, 9.1, 9.9, 10.4], "optB88-vdW": [-0.49, 0.62, 8.1, 9.0, 9.7], "RPBE": [-0.63, 0.51, 9.3, 10.0, 10.6], "bonds_at_the_saddle": "C–H 1.53 Å", "log10_prefactor": 14.5}, {"step": "CC(O)CHC(C)O* → CHC(C)O* + CCO*", "rev-vdW-DF2": [0.15, 1.38, 0.2, 2.7, 4.5], "r²SCAN+rVV10": [0.2, 1.6, -2.2, 0.8, 2.8], "optB88-vdW": [0.11, 1.29, 1.1, 3.5, 5.1], "RPBE": [-0.28, 1.0, 4.3, 6.1, 7.3], "bonds_at_the_saddle": "C–C 1.95 Å", "log10_prefactor": 14.8}, {"step": "CHC(C)O* → CCO* + CH*", "rev-vdW-DF2": [-0.44, 0.91, 4.3, 5.9, 7.1], "r²SCAN+rVV10": [-0.55, 0.96, 3.8, 5.5, 6.7], "optB88-vdW": [-0.31, 1.03, 3.0, 4.9, 6.2], "RPBE": [-0.28, 1.11, 2.2, 4.2, 5.6], "bonds_at_the_saddle": "C–C 1.88 Å", "log10_prefactor": 13.9}, {"step": "Rh(C2H4)* → Rh* + C2H4*", "rev-vdW-DF2": [-0.04, 0.5, 7.5, 8.4, 9.0], "r²SCAN+rVV10": [-0.1, 0.49, 7.6, 8.5, 9.0], "optB88-vdW": [-0.01, 0.52, 7.3, 8.2, 8.8], "RPBE": [0.11, 0.75, 4.9, 6.2, 7.1], "bonds_at_the_saddle": "Rh–C 3.67 Å", "log10_prefactor": 12.8}, {"step": "C2H4* → C2H4(g)", "times": "2", "rev-vdW-DF2": [1.63, 1.63, -0.6, 2.3, 4.4], "r²SCAN+rVV10": [1.88, 1.88, -3.2, 0.2, 2.5], "optB88-vdW": [1.56, 1.56, 0.1, 2.9, 4.8], "RPBE": [0.93, 0.93, 6.9, 8.5, 9.6], "log10_prefactor": 16.6}, {"step": "CCO* → CO* + C*", "times": "2", "rev-vdW-DF2": [-0.96, 0.45, 8.7, 9.5, 10.1], "r²SCAN+rVV10": [-1.08, 0.47, 8.5, 9.4, 10.0], "optB88-vdW": [-0.93, 0.45, 8.7, 9.5, 10.1], "RPBE": [-1.0, 0.44, 8.8, 9.6, 10.2], "bonds_at_the_saddle": "C–C 1.90 Å", "log10_prefactor": 13.5}, {"step": "CH* → C* + H*", "rev-vdW-DF2": [-0.16, 0.72, 6.8, 7.9, 8.7], "r²SCAN+rVV10": [-0.24, 0.72, 6.8, 7.9, 8.7], "optB88-vdW": [-0.09, 0.81, 5.8, 7.1, 8.0], "RPBE": [-0.11, 0.77, 6.2, 7.5, 8.3], "bonds_at_the_saddle": "C–H 1.37 Å", "log10_prefactor": 14.2}, {"step": "Rh* → Rh(s)", "reaction_energy_eV": {"rev-vdW-DF2": -0.4, "r²SCAN+rVV10": -0.39, "optB88-vdW": -0.38}}, {"step": "CO* + O* → CO2*", "times": "2", "rev-vdW-DF2": [0.62, 1.23, -1.0, 1.3, 2.9], "r²SCAN+rVV10": [0.47, 1.14, -0.1, 2.0, 3.5], "optB88-vdW": [0.7, 1.29, -1.7, 0.7, 2.4], "RPBE": [1.05, 1.63, -5.2, -2.2, -0.1], "bonds_at_the_saddle": "C–O 1.89 Å", "log10_prefactor": 12.1}, {"step": "CO2* → CO2(g)", "times": "2", "rev-vdW-DF2": [0.69, 0.69, 9.2, 10.5, 11.4], "r²SCAN+rVV10": [1.05, 1.05, 5.5, 7.4, 8.7], "optB88-vdW": [0.61, 0.61, 10.0, 11.2, 11.9], "RPBE": [-0.37, 0.0, 13.0, 13.1, 13.1], "log10_prefactor": 16.6}, {"step": "H* + O* → OH*", "times": "7", "rev-vdW-DF2": [-0.11, 0.82, 5.0, 6.4, 7.4], "r²SCAN+rVV10": [-0.13, 0.86, 4.5, 6.1, 7.1], "optB88-vdW": [-0.13, 0.88, 4.3, 5.9, 7.0], "RPBE": [-0.14, 0.95, 3.6, 5.3, 6.5], "bonds_at_the_saddle": "O–H 1.46 Å", "log10_prefactor": 13.6}, {"step": "2 OH* → H2O* + O*", "times": "7/2", "rev-vdW-DF2": [0.6, 0.68, 6.3, 7.4, 8.1], "r²SCAN+rVV10": [0.72, 0.75, 5.6, 6.7, 7.6], "optB88-vdW": [0.62, 0.68, 6.3, 7.3, 8.1], "RPBE": [0.54, 0.8, 5.0, 6.3, 7.2], "bonds_at_the_saddle": "O–H 1.30 Å, H–O 1.16 Å", "log10_prefactor": 13.3}, {"step": "H2O* → H2O(g)", "times": "7/2", "rev-vdW-DF2": [0.65, 0.65, 8.3, 9.4, 10.0], "r²SCAN+rVV10": [0.8, 0.8, 6.8, 8.1, 8.9], "optB88-vdW": [0.65, 0.65, 8.3, 9.3, 10.0], "RPBE": [0.23, 0.23, 12.8, 13.0, 13.1], "log10_prefactor": 15.1}]}, {"dose": "O3", "sum": "23/2 O3(g) + 3 C* → 3 CO2(g) + 23/2 O2(g) + 11/2 O*", "steps": [{"step": "O3(g) → O3*", "times": "23/2", "rev-vdW-DF2": [-3.05, 0.0, 5.1, 5.0, 5.0], "r²SCAN+rVV10": [-3.37, 0.0, 5.1, 5.0, 5.0], "optB88-vdW": [-3.12, 0.0, 5.1, 5.0, 5.0], "RPBE": [-2.37, 0.0, 5.1, 5.0, 5.0]}, {"step": "O3* → O2* + O*, with no saddle by assumption", "times": "23/2", "note": "Many starts of O3* fell apart as they relaxed on the learned potential PET-MAD, so the simulation lets it split and rejoin with no saddle, beside any path that has one. DFT didn't test that.", "reaction_energy_eV": {"rev-vdW-DF2": -2.81, "r²SCAN+rVV10": -2.96, "optB88-vdW": -2.83, "RPBE": -2.73}}, {"step": "O2* → O2(g)", "times": "23/2", "rev-vdW-DF2": [2.22, 2.22, -6.6, -2.6, 0.2], "r²SCAN+rVV10": [2.15, 2.15, -5.9, -2.0, 0.7], "optB88-vdW": [2.24, 2.24, -6.9, -2.8, 0.0], "RPBE": [1.64, 1.64, -0.4, 2.5, 4.5], "log10_prefactor": 16.9}, {"step": "C* + O* → CO*", "times": "3", "rev-vdW-DF2": [-0.45, 1.25, -0.7, 1.6, 3.3], "r²SCAN+rVV10": [1.33, -1.5, 1.0, 2.7], "optB88-vdW": [-0.59, 1.19, 0.0, 2.2, 3.7], "RPBE": [-0.75, 1.32, -1.4, 1.0, 2.8], "bonds_at_the_saddle": "C–O 2.04 Å", "log10_prefactor": 12.7}, {"step": "CO* + O* → CO2*", "times": "3", "values": "as above"}, {"step": "CO2* → CO2(g)", "times": "3", "values": "as above"}]}]}, "competing_reactions": {"fastest_steps_of_each_reactant_and_ligand": {"Rh(C2H4)2(acac)*": [{"step": "Rh(C2H4)2(acac)* → Rh(C2H4)(acac)* + C2H4*", "values": "as above"}, {"step": "Rh(C2H4)2(acac)* → Rh(C2H4)2* + acac*", "rev-vdW-DF2": [-1.41, 0.44, 9.8, 10.7, 11.2], "r²SCAN+rVV10": [-1.46, 0.53, 8.9, 9.9, 10.6], "optB88-vdW": [-1.34, 0.37, 10.5, 11.3, 11.8], "RPBE": [-1.57, 0.17, 12.6, 13.0, 13.1], "bonds_at_the_saddle": "Rh–O 2.71 Å", "log10_prefactor": 14.5}, {"step": "Rh(C2H4)2(acac)* → Rh(CH3C(O)CHC(CH2)O)(C2H4)2* + H*", "rev-vdW-DF2": [-1.35, 9.8, 10.3, 10.6], "r²SCAN+rVV10": [-1.52, 0.31, 10.2, 10.6, 10.8], "optB88-vdW": [-1.19, 0.42, 9.0, 9.6, 10.0], "RPBE": [-0.92, 0.48, 8.4, 9.1, 9.6], "bonds_at_the_saddle": "C–H 1.45 Å", "log10_prefactor": 13.3}, {"step": "Rh(C2H4)2(acac)* → Rh(C2H4)2(acac)(g)", "rev-vdW-DF2": [2.76, 2.76, -10.0, -4.9, -1.3], "r²SCAN+rVV10": [3.37, 3.37, -16.5, -10.2, -5.9], "optB88-vdW": [2.76, 2.76, -10.0, -4.9, -1.3], "RPBE": [0.04, 0.04, 13.0, 13.1, 13.1], "log10_prefactor": 19.4}], "O3*": [{"step": "O3* → O2* + O*", "note": "Its lowest proposed path had no saddle. Any further barrier is the height of a pose on that path over the lowest one.", "rev-vdW-DF2": [-2.81, 0.03, 11.3, 11.3, 11.4], "r²SCAN+rVV10": [-2.96, 0.0, 13.0, 13.1, 12.9], "optB88-vdW": [-2.83, 0.03, 11.2, 11.3, 11.3], "RPBE": [-2.73, 0.51, 6.2, 7.2, 7.8], "log10_prefactor": 11.6}, {"step": "O3* → O3(g)", "rev-vdW-DF2": [3.05, 3.05, -16.2, -10.7, -6.8], "r²SCAN+rVV10": [3.37, 3.37, -19.6, -13.5, -9.2], "optB88-vdW": [3.12, 3.12, -17.0, -11.4, -7.4], "RPBE": [2.37, 2.37, -9.0, -4.7, -1.8], "log10_prefactor": 16.1}], "C2H4*": [{"step": "C2H4* → CH2CH* + H*", "rev-vdW-DF2": [0.0, 0.44, 9.3, 9.9, 10.3], "r²SCAN+rVV10": [-0.04, 0.44, 9.2, 9.8, 10.3], "optB88-vdW": [0.01, 0.47, 8.9, 9.6, 10.1], "RPBE": [0.04, 0.48, 8.8, 9.5, 10.0], "bonds_at_the_saddle": "C–H 1.66 Å", "log10_prefactor": 13.7}, {"step": "C2H4* → 2 CH2*", "rev-vdW-DF2": [0.31, 1.12, 1.7, 3.7, 5.1], "r²SCAN+rVV10": [0.3, 1.17, 1.1, 3.2, 4.7], "optB88-vdW": [0.29, 1.12, 1.6, 3.6, 5.1], "RPBE": [0.28, 1.11, 1.8, 3.8, 5.2], "bonds_at_the_saddle": "C–C 1.97 Å", "log10_prefactor": 13.5}, {"step": "C2H4* + O* → CH2CH* + OH*", "rev-vdW-DF2": [-0.12, 1.2, 1.2, 3.1, 4.5], "r²SCAN+rVV10": [-0.17, 1.21, 1.1, 3.0, 4.4], "optB88-vdW": [-0.12, 1.29, 0.2, 2.3, 3.8], "RPBE": [-0.1, 1.58, -2.9, -0.2, 1.6], "bonds_at_the_saddle": "C–H 1.35 Å, H–O 1.26 Å", "log10_prefactor": 13.6}, {"step": "C2H4* → C2H4(g)", "values": "as above"}], "acac*": [{"step": "acac* → CH3C(O)CHC(CH2)O* + H*", "values": "as above"}, {"step": "acac* + O* → CH3C(O)CHC(CH2)O* + OH*", "rev-vdW-DF2": [-0.33, 0.9, 3.1, 4.5, 5.5], "r²SCAN+rVV10": [-0.44, 0.91, 3.0, 4.4, 5.5], "optB88-vdW": [-0.28, 0.94, 2.7, 4.2, 5.2], "RPBE": [-0.1, 1.2, -0.2, 1.8, 3.3], "bonds_at_the_saddle": "C–H 1.47 Å, H–O 1.16 Å", "log10_prefactor": 12.4}]}, "the_precursor_alone": {"about": "One dose and purge of the precursor on the clean face at 400 °C, in rev-vdW-DF2's simulation.", "gases_given_off_less_taken_up_per_nm2": {"H2(g)": 12, "CO(g)": 4.5, "C2H4(g)": 2.4, "Rh(C2H4)2(acac)(g)": -2.2}, "left_on_each_nm2": {"C*": 3.6, "C2*": 3.6}, "one_of_its_routes": "Rh(C2H4)2(acac)(g) → Rh(s) + 2 C2H4(g) + 2 CO(g) + 7/2 H2(g) + 3 C*", "steps": [{"step": "Rh(C2H4)2(acac)(g) → Rh(C2H4)2(acac)*", "values": "as above"}, {"step": "Rh(C2H4)2(acac)* → Rh(C2H4)(acac)* + C2H4*", "values": "as above"}, {"step": "Rh(C2H4)(acac)* → Rh(C2H4)* + acac*", "values": "as above"}, {"step": "acac* → CH3C(O)CHC(CH2)O* + H*", "values": "as above"}, {"step": "CH3C(O)CHC(CH2)O* → CH2C(O)CHC(CH2)O* + H*", "values": "as above"}, {"step": "CH2C(O)CHC(CH2)O* → CH2C(O)CHC(CH)O* + H*", "values": "as above"}, {"step": "CH2C(O)CHC(CH)O* → CH2C(O)CHC(C)O* + H*", "values": "as above"}, {"step": "CH2C(O)CHC(C)O* → CHC(O)CHC(C)O* + H*", "values": "as above"}, {"step": "CHC(O)CHC(C)O* → CC(O)CHC(C)O* + H*", "values": "as above"}, {"step": "CC(O)CHC(C)O* → CHC(C)O* + CCO*", "values": "as above"}, {"step": "CHC(C)O* → CCO* + CH*", "values": "as above"}, {"step": "Rh(C2H4)* → Rh* + C2H4*", "values": "as above"}, {"step": "C2H4* → C2H4(g)", "times": "2", "values": "as above"}, {"step": "CCO* → CO* + C*", "times": "2", "values": "as above"}, {"step": "CO* → CO(g)", "times": "2", "rev-vdW-DF2": [2.17, 2.17, -6.7, -2.8, -0.1], "r²SCAN+rVV10": [2.37, 2.37, -8.8, -4.5, -1.6], "optB88-vdW": [2.11, 2.11, -6.1, -2.3, 0.3], "RPBE": [1.76, 1.76, -2.3, 0.9, 3.0], "log10_prefactor": 16.3}, {"step": "CH* → C* + H*", "values": "as above"}, {"step": "2 H* → H2*, with no saddle by assumption", "times": "7/2", "note": "Many starts of H2* fell apart as they relaxed on the learned potential PET-MAD, so the simulation lets it split and rejoin with no saddle, beside any path that has one. DFT didn't test that.", "reaction_energy_eV": {"rev-vdW-DF2": 0.54, "r²SCAN+rVV10": 0.6, "optB88-vdW": 0.52, "RPBE": 0.48}}, {"step": "H2* → H2(g)", "times": "7/2", "rev-vdW-DF2": [0.59, 0.59, 8.3, 9.3, 10.0], "r²SCAN+rVV10": [0.75, 0.75, 6.5, 7.8, 8.7], "optB88-vdW": [0.52, 0.52, 9.0, 9.8, 10.4], "RPBE": [0.38, 0.38, 10.5, 11.1, 11.5], "log10_prefactor": 14.4}, {"step": "Rh* → Rh(s)", "values": "as above"}]}, "by_thermodynamics": {"about": "Each reactant's most favourable overall reaction by itself or with the film, whatever its rate, among the calculated solids and this network's gases, by rev-vdW-DF2's free energy at 300 °C.", "Rh(C2H4)2(acac)": {"reaction": "Rh(C2H4)2(acac)(g) → Rh(s) + 17/4 C(s) + CO2(g) + 15/4 CH4(g)", "electronic energy, and free energy at 200, 300 and 400 °C with each gas at 1 bar, in eV": {"rev-vdW-DF2": [-3.92, -6.36, -6.82, -7.26], "r²SCAN+rVV10": [-3.89, -6.33, -6.79, -7.23], "optB88-vdW": [-3.87, -6.32, -6.78, -7.22], "RPBE": [-3.81, -6.25, -6.71, -7.15]}, "agreement": "The functionals agree on the sign at 300 °C, where they differ by up to 0.11 eV, or 2% of its mean size."}, "O3": {"reaction": "3/2 Rh(s) + O3(g) → 3/2 RhO2(s)", "electronic energy, and free energy at 200, 300 and 400 °C with each gas at 1 bar, in eV": {"rev-vdW-DF2": [-5.55, -4.43, -4.21, -3.99], "r²SCAN+rVV10": [-6.35, -5.22, -5.01, -4.79], "optB88-vdW": [-5.94, -4.82, -4.6, -4.38], "RPBE": [-4.22, -3.1, -2.88, -2.67]}, "agreement": "The functionals agree on the sign at 300 °C, where they differ by up to 2.13 eV, or 51% of its mean size."}}, "decomposition_in_the_gas": {"method": "Single points in Gaussian bases in our DFT code, on PBE0-D3(BJ) structures, for the single steps that a search with the learned potential OrbMol-v2 found likeliest. Saddles have transition-state theory's rates, and bonds that break without one a ceiling, from rejoining at every collision. The rates are for 10 Pa of the vapour in 100 Pa of N2, and are forward ones alone, so less is lost where the products rejoin. Surfaces, chains and routes of several steps aren't counted, and can be far faster. Against 5 measured rates of silanes' and aluminium alkyls' eliminations at high pressure, the rates were off by a mean factor of 18.1 in ωB97M-V, 19.8 in PBE0-D3(BJ) and 86.0 in r²SCAN-D4. As free-energy barriers, in ωB97M-V, 8 differences between them of over 0.2 eV (0.68 on average) were 29% off, and 100% had the right sign. So ωB97M-V missed our pass mark (tenfold, with differences under 50% off and 85% right in sign). No transition metal's rate was checked, nor the slowing at low pressure. These rates aren't in the simulation.", "Rh(C2H4)2(acac)": {"fastest_at_400_°C": "Rh(C2H4)2(acac) → Rh(C2H4)(acac) + C2H4", "log10 of a ceiling on the calculated channels' forward rate per second at 200, 300 and 400 °C": {"ωB97M-V": [1.4, 4.4, 6.1], "PBE0-D3(BJ)": [0.0, 3.3, 5.5], "r²SCAN-D4": [-1.6, 2.0, 4.5], "ωB97M(2)": [-1.4, 2.2, 4.6], "CCSD(T)": [-1.0, 2.5, 4.9]}}, "O3": {"fastest_at_400_°C": "O3 → O2 + O", "log10 of a ceiling on the calculated channels' forward rate per second at 200, 300 and 400 °C": {"ωB97M-V": [0.5, 1.8, 2.7], "PBE0-D3(BJ)": [0.5, 1.8, 2.7], "r²SCAN-D4": [-1.4, 0.2, 1.4], "ωB97M(2)": [0.3, 1.6, 2.5], "CCSD(T)": [-1.6, 0.1, 1.3]}}}}, "simulated_growth": {"about": "Simulated every 25 °C. Growth is the metal's atoms a nm² in the last cycle, and counts from 0.15. It's unlimited, as in chemical vapour deposition, if it's over 30 or if a dose of the precursor by itself still deposits over a quarter as much after 200 to 1,900 s of it, on the shared steps, which lack any traps or routes that this cycle's add. That deposit may then still be changing, by tenfold or more. What one reactant deposits otherwise is named at about that share, and etching is a net loss of the metal. Such rates assume an endless supply of gas. Self-limited growth needn't be saturated, since the cycle may clear the residues that stop a reactant by itself. A window is where growth is self-limited, the metal's share of the deposit is within 9 at.% of the film's, the precursor doesn't go on depositing with its residues, and no foreign solid is named. One is named only if it's favoured at the end of every dose (in unlimited growth, of the precursor's), among the elements and the incomplete set of compounds, nearly all binary, that were calculated. The face also has to hold over one atom a nm² of each of its foreign elements, even if only in whole ligands, so a solid may be favoured within a window too. Of several, the one that gains most for each of its atoms is named, though another may be more stable. Where the cycles swing, and no solid passes that test in all of them, one that passes it in over half of them is named. All four functionals put every checked deposition from a halide, a carbonyl or RuO4 too far uphill, by about half of its enthalpy's mean size, so a lack of growth, or etching, may be false even where they agree.", "doubt": "In the model all sites are alike, and each fragment and top has the best place that was found, so on this face every site can act as the step's edge, and the terraces have no paths of their own. The precursor's carbon has no sink in the model's main runs, so any that stays shuts the face, and limits the growth by assumption. A lack of deposition by the precursor alone, or a window's upper end, is therefore no sign that it's stable. In the other limit, if its carbon can also become graphite with no barrier, which may be too easy, the precursor alone first goes on depositing at 150 °C in rev-vdW-DF2. Only bare C atoms and chains become graphite, so any other fragments can jam the face, and delay that by over 100 K. RhO2 leaves as fast as its vapour pressure in the model allows at 375 to 650 °C in RPBE. That rate is an upper bound, and the pressure can be several powers of ten off, so any etching, onset or end of growth there is unsure. At 75 °C in rev-vdW-DF2 the cycles don't settle, but swing, and their mean is given. Such swings need the model's uniform layer, and may not be real. Up to 400 °C the film is etched as RhO2 in only some functionals (375 to 400 °C in RPBE), so that may be their error. At 375 °C that gas's vapour pressure is about 1e-17 Pa in rev-vdW-DF2, 1e-23 Pa in r²SCAN+rVV10, 1e-18 Pa in optB88-vdW and 1e-5 Pa in RPBE. In rev-vdW-DF2 at 50 to 225 and 325 to 650 °C the cycles leave over 1.5 units of adsorbed oxide on each nm². It's crowded by its footprint, a rough rule on which the growth can depend strongly. Near or below the simulated amounts of C* and O*, DFT's layers rebuild the face or react, so their saturation is unsure, and a real face may go on reacting. Whether rev-vdW-DF2 has a window rests on which adsorbates are assumed to crowd each other.", "rev-vdW-DF2": {"outcomes": {"50 °C": "no growth of Rh, with solid RhO2 favoured", "75 to 650 °C": "self-limited growth"}, "°C": [100, 150, 200, 250, 300, 350, 400], "Rh in a cycle": [2.0, 1.9, 2.5, 3.8, 3.8, 2.9, 2.9], "Rh from the precursor alone, with no sink for its carbon": [0, 0, 0, 0, 0, 0, 0], "Rh from the precursor alone, if its residues can form solids, and its carbon graphite, with no barrier": [0.02, 0.49, 5.5, 60, 500, 3200, 15000], "where_the_layer_swings_from_cycle_to_cycle_so_that_the_last_ones'_mean_is_given": "75 °C", "C left in broken ligands by its first dose": [13, 12, 10, 10, 10, 11, 11], "at_50_°C_where_the_cycles_give_no_growth": {"left_on_each_nm2": {"RhO2*": 3.8, "O*": 3.4, "CH3C(O)O*": 1.4}, "most_limiting_step": "The face is still slowly filling with C and O, of which the doses remove less than they bring."}}, "r²SCAN+rVV10": {"outcomes": {"50 to 75 °C": "no growth of Rh, with solid RhO2 favoured", "100 °C": "no growth of Rh, with solid Rh2O3 favoured", "125 °C": "self-limited growth, with solid RhO2 favoured", "150 to 650 °C": "self-limited growth"}, "°C": [100, 150, 200, 250, 300, 350, 400], "Rh in a cycle": [0.024, 0.94, 2.4, 3.4, 3.5, 3.4, 3.3], "Rh from the precursor alone, with no sink for its carbon": [0, 0, 0, 0, 0, 0, 0], "Rh from the precursor alone, if its residues can form solids, and its carbon graphite, with no barrier": [0.0057, 0.1, 1.7, 19, 160, 1000, 5000], "still_changing_in_the_last_cycle": "125 °C", "where_the_layer_swings_from_cycle_to_cycle_so_that_the_last_ones'_mean_is_given": "150 °C", "C left in broken ligands by its first dose": [14, 14, 11, 10, 11, 11, 11], "at_100_°C_where_the_cycles_give_no_growth": {"most_limiting_step": "CHC(C)O* → CCO* + CH*, in the dose and purge of O3. Its barrier on the bare face is 0.96 eV. Made ten times faster both ways, it raises the growth a few cycles later from 0.024 to 0.05, the most of 35 tried that pile up no residue. Over the last 20 of 200 more cycles the mean growth is 0.059 with that haste, and 0.0052 without."}}, "optB88-vdW": {"outcomes": {"50 °C": "no growth of Rh, with solid RhO2 favoured", "75 to 650 °C": "self-limited growth"}, "°C": [100, 150, 200, 250, 300, 350, 400], "Rh in a cycle": [1.8, 2.2, 4.1, 4.2, 3.7, 3.5], "Rh from the precursor alone, with no sink for its carbon": [0, 0, 0, 0, 0, 0, 0], "Rh from the precursor alone, if its residues can form solids, and its carbon graphite, with no barrier": [0.019, 1.2, 11, 140, 1200, 7000, 31000], "C left in broken ligands by its first dose": [13, 13, 11, 11, 11, 11, 11], "at_50_°C_where_the_cycles_give_no_growth": {"left_on_each_nm2": {"CHC(C)O*": 4.2, "RhO2*": 4.2, "CH3C(O)O*": 1.8, "O*": 1.2}, "most_limiting_step": "None was found within a few cycles, but making CH3C(O)O* → CH2C(O)O* + H* ten times faster both ways helps later. Over the last 20 of 200 more cycles the mean growth is 3.1e-05 with that haste, and 5e-06 without. No other step was followed so long."}}, "RPBE": {"outcomes": {"50 to 250 °C": "no growth of Rh, with solid RhO2 favoured", "275 to 350 °C": "no growth of Rh", "375 to 650 °C": "etching"}, "°C": [100, 150, 200, 250, 300, 350, 400], "Rh in a cycle": [0.029, 0.025, 0.043, 0.053, 0.057, 0.046, -3.0], "Rh from the precursor alone, with no sink for its carbon": [0.0068, 0.0099, 0.013, 0.018, 0, 0, 0], "Rh from the precursor alone, if its residues can form solids, and its carbon graphite, with no barrier": [0.0068, 0.0099, 0.013, 0.018, 0.021, 0.025, 0.028], "C left in broken ligands by its first dose": [0.27, 0.32, 0.37, 0.35, 0.36, 0.35], "at_350_°C_where_the_cycles_give_no_growth": {"left_on_each_nm2": {"RhO2*": 4.2, "O*": 0.12}, "most_limiting_step": "Rh(C2H4)2(acac)* → Rh(C2H4)2* + acac*, in the dose and purge of Rh(C2H4)2(acac). Its barrier on the bare face is 0.17 eV. Made ten times faster both ways, it raises the growth a few cycles later from 0.046 to 0.1, the most of 36 tried that pile up no residue. Over the last 20 of 200 more cycles the mean growth is 0.1 with that haste, and 0.046 without."}}, "rev-vdW-DF2, if every adsorbate crowds every other": {"50 to 375 °C": "no growth of Rh, with solid RhO2 favoured", "400 °C": "no growth of Rh", "425 to 650 °C": "self-limited growth"}}, "one_simulated_cycle": {"about": "Cycle 6 of rev-vdW-DF2's simulation at 250 °C, on each nm². Only the largest amounts are given.", "doses": [{"dose": "Rh(C2H4)2(acac)", "gases_given_off_less_taken_up": {"CO(g)": 12, "H2O(g)": 11, "H2(g)": 8.3, "C2H4(g)": 4.7, "Rh(C2H4)2(acac)(g)": -3.8, "CO2(g)": 2.6}, "left_after_its_purge": {"C*": 6.6, "C2*": 1.8, "CHC*": 0.071}}, {"dose": "O3", "gases_given_off_less_taken_up": {"O2(g)": 76000, "O3(g)": -51000, "CO2(g)": 10, "H2O(g)": 0.037}, "left_after_its_purge": {"O*": 19, "RhO2*": 0.71}}]}, "simulated_window_up_to_400_°C": {"rev-vdW-DF2": "75 to 400 °C", "r²SCAN+rVV10": "150 to 400 °C", "optB88-vdW": "75 to 400 °C", "RPBE": "none", "agreement": "The functionals disagree on whether there is one.", "rev-vdW-DF2, if every adsorbate crowds every other": "none", "what the precursor's own deposition leaves of each window if its carbon can also become graphite with no barrier": {"rev-vdW-DF2": "75 to 125 °C", "r²SCAN+rVV10": "150 to 175 °C", "optB88-vdW": "75 to 125 °C"}, "caveat": "Within rev-vdW-DF2's window, a long dose of the precursor by itself favours solid C. It might go on decomposing on that solid, which the model can't show, so a real window may end far lower.", "solids_within_a_cycle": "At 250 °C rev-vdW-DF2 favours solid C after Rh(C2H4)2(acac), by 0.89 eV an atom; and RhO2 after O3, by 1.07 eV an atom. The model keeps such atoms on top, for another dose to remove, so a real film may be less pure, or that solid.", "self-limited growth, without the window's other conditions": {"rev-vdW-DF2": "75 to 400 °C", "r²SCAN+rVV10": "125 to 400 °C", "optB88-vdW": "75 to 400 °C", "RPBE": "none"}}}